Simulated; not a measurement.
{"formula": "PdAs2O6", "space_group": "P-31m", "property": "relaxed structure and formation energy", "method": {"name": "r²SCAN", "program": "dft", "known_error": "On oxides and halides in our tests, it missed measured formation enthalpies by 0.07 eV per atom and volumes by 1% on average. Its competing phases and elements may have used any of our builds. Put on one zero, their energies agreed within 0.13 meV per atom in nine of ten, but about one magnetic run in fifty ended in another state."}, "notes": ["A learned potential took the relaxation's first steps, and DFT finished it. No distortion of lower symmetry was looked for, except any that an order of spins or orbitals brings, so the crystal may be unstable against one.", "The hull is built from a list of measured and predicted phases of these elements, in the same method. Most of those were relaxed by a learned potential and then loosely by DFT, which in a few left the potential's cell as it was.", "In our tests the cohesive energies of 22 transition metals missed by 0.4 eV per atom on average, and a compound carries its elements' errors in proportion.", "The formation energy is relative to fcc Pd (ferromagnetic in r²SCAN, unlike the real metal; the moments lower that metal by about 10 meV per Pd atom), black As (not its usual form) and O₂ molecules.", "Its gap is called direct or indirect in the zone of the magnetic cell, which is twice as large as the crystal's primitive cell and folds its bands.", "r²SCAN can choose the wrong magnetic order, or give one to a crystal that really has none."], "caution": "Some of these results are doubtful; see the notes after them.", "structure": {"cell": {"a": 4.842, "c": 4.688}, "sites": [["Pd", "1a", 0, 0, 0], ["As", "2d", "1/3", "2/3", 0.5], ["O", "6k", 0.3719, 0, 0.2838]], "relaxed_in": "r²SCAN", "before_relaxation": {"source": "a calculated one from the Materials Project", "space_group": "P-31m", "cell": {"a": 4.848, "c": 4.676}, "sites": [["Pd", "1a", 0, 0, 0], ["As", "2d", "1/3", "2/3", 0.5], ["O", "6k", 0.3725, 0, 0.2827]]}}, "values": {"formation_energy_eV_per_atom": -1.092, "energy_above_hull_meV_per_atom": 0, "cohesive_energy_eV_per_atom": 4.08, "band_gap_eV": 1.91, "gap_is_direct": false, "least_direct_gap_eV": 1.99, "density_g_per_cm3": 6.15, "volume_Å3_per_atom": 10.57, "magnetic_order": "antiferromagnetic", "kind_of_order_is_decided_in_this_method": true, "net_moment_μB_per_formula_unit": 0.0, "dimensions_of_bonding": 3, "is_polar": false, "nearest_neighbours_Å": {"As–O": 1.83, "Pd–O": 2.24}, "neighbours": {"Pd": "6 O at 2.24 Å [PdO₆ octahedron]", "As": "6 O at 1.83 Å [AsO₆ octahedron, angles 81 to 95°]", "O": "2 As at 1.83 Å (99° apart) and 1 Pd at 2.24 Å"}, "lowest_mixture_of_other_formulas": [{"formula": "As2O5", "space_group": "P2_12_12_1", "share_of_atoms": 0.778, "formation_energy_eV_per_atom": -1.209, "structure_is_from": "the Materials Project"}, {"formula": "PdO", "space_group": "P4_2/mmc", "share_of_atoms": 0.222, "formation_energy_eV_per_atom": -0.586, "structure_is_from": "the Materials Project"}], "energy_above_that_mixture_meV_per_atom": -22}, "measured": ["The measured magnetic order is antiferromagnetic, in ferromagnetic layers that alternate along c, at 5 K, by neutron diffraction, on a powder (Reehuis et al., arXiv:1204.0102, 2012).", "The measured ordered moment of its Pd atoms is 1.92 μB, at 5 K, by neutron diffraction, on a powder (Reehuis et al., arXiv:1204.0102, 2012).", "The measured Néel temperature is 140 K, from susceptibility and heat capacity, on a powder (Reehuis et al., arXiv:1204.0102, 2012).", "The measured direction of the moments is in the basal plane, at 5 K, by neutron diffraction, on a powder (Reehuis et al., arXiv:1204.0102, 2012).", "A real order can be non-collinear, or repeat over a longer distance than any of the few arrangements that are calculated.", "An ordered moment that is measured by neutrons includes the orbital part, and in an antiferromagnet is lowered by zero-point fluctuations of the spins, while a calculated one is the spin within a sphere."], "notes_on_the_results": {"notes": ["Through its 6 O, Pd shares corners with 12 As. Through its 6 O, As shares edges with 3 As, and corners with 6 Pd.", "Learned potentials relaxed some other structures of this formula and put them higher, and DFT didn't calculate them. The nearest is in space group Pmna, and is estimated to lie about 60 meV per atom higher.", "The relaxed crystal is itself among the listed phases, one from the Materials Project, and the Materials Project or the COD lists a sample in its space group.", "Without a U, the gap in r²SCAN of a compound with moments on an open d shell can be several times too narrow."]}, "run_times": {"relaxation_and_ground_state": ["r²SCAN single point, 9 runs: from 5 s (9 atoms, 5×5×5 k-mesh, light settings) to 9 s (9 atoms, 192 k-points, spin-polarised, light settings) on 4 vCPUs, summing to 65 s.", "r²SCAN single point, 5 runs (spin-polarised): from 5 s (18 atoms, 96 k-points, light settings) to 10 s (36 atoms, 48 k-points, light settings) on 16 vCPUs (AMD EPYC), summing to 36 s.", "r²SCAN relaxation, 2 runs (spin-polarised): 25 s (9 atoms, 5×5×5 k-mesh, 6 steps) and 36 s (18 atoms, 75 k-points, 5 steps) on 4 vCPUs (AMD EPYC 7R43).", "r²SCAN single point with band energies, 3 runs (18 atoms, 256 k-points, spin-polarised): from 26 s (bands at 55 k-points) to 37 s (bands at 11 k-points) on 4 vCPUs, summing to 96 s.", "Together these used 24 vCPU-minutes."]}}